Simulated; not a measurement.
{"property": "hyperfine couplings of a paramagnetic defect, as ESR and ENDOR would see them", "host": "monoclinic HfO₂", "formula": "HfO2", "defect": "S on a site of O next to a vacancy of O", "symbol": "S_O–v_O", "charge": -1, "spin_S": "1/2", "lies_on": "site 2 of O's 2 kinds (3 Hf at a mean 2.08 Å in the crystal) and site 2 of O's 2 kinds (3 Hf at a mean 2.08 Å in the crystal)", "method": "Every coupling is calculated by DFT, and not measured, in the plane-wave PAW program VASP 6.6.1 (a patched build), with the tensors as in Szász, Hornos, Marsman and Gali (Phys. Rev. B 88, 075202). Each is under its method's name: the screened hybrid HSE06; DD-PBE0, an unscreened hybrid with a share of 1/ε∞ = 0.22 of exact exchange (with ε∞ from r²SCAN in our DFT code); the meta-GGA r²SCAN; or the GGA PBEsol. With less exact exchange a trapped carrier tends to spread further. The cell has 144 sites, on r²SCAN's lattice from our DFT code, with the Γ point alone, a cutoff of 400 eV and the PAW files Hf_sv, O and S_GW. The starting structure and the spin came from an earlier search over sites, shapes and spins, in r²SCAN and HSE06 in our DFT code. HSE06 relaxed it at that spin, aiming at forces under 0.05 eV/Å. Each method was then made self-consistent at that one structure and spin, from HSE06's orbitals. The contact term includes VASP's perturbative term for the core's polarisation at O, which VASP finds with a GGA's potential in every method. It leaves out the frozen core's polarisation at Hf and S. No quadrupole coupling is given for Hf, as the field gradient there depends too much on the PAW file or on spin–orbit coupling. The calculation is scalar-relativistic, with no spin–orbit coupling, and so has no g shift and no orbital term. It has no vibrations either. Nuclear spins, moments and abundances are from EasySpin's table, after Stone (IAEA INDC(NDS)-0658 and 0650).", "lab_check": "Couplings of a host's own d metal, or of a guest like it, with spin in its d shell are hardly checked, and may be as poor as those of other transition metals. For transition-metal guests' own nuclei, the method missed its check against 28 measured couplings: HSE06's median error in a coupling's size was 39%, with 8 within 30%. DD-PBE0's was 39%, r²SCAN's 51% and PBEsol's 48%. Even the 16 d³ and d⁵ ions of V to Fe, which have little orbital moment, were all too small in size in HSE06, by 30 to 57%. The 5 d⁷ and d⁸ ions of Co, Ni and Cu, whose orbital term is left out, were all too large, by 15 to 216%. For nuclei other than transition-metal guests' own, the method passed its check against 73 measured couplings of 45 centres: HSE06's median error in a coupling's size was 7%, with 65 within 30%. DD-PBE0's was 7%, r²SCAN's 10% and PBEsol's 19%. HSE06's median error in 16 measured quadrupole couplings' sizes was 8%, and 58 of 71 centres had the point group of their source's model. Signs weren't checked, and many of the measured values were read from abstracts or from others' tables. Another 8 measured centres have no finished calculation.", "known_error": "In tests in HSE06 on a few centres, the largest coupling of the atom with the most spin changed by up to 7% in a cell twice as large (5 centres, in SiC, AlN, Si₃N₄ and HfO₂), by up to 3% with a higher cutoff and finer grids (9 centres), and by under 1% when relaxed further (10). In the first two of those tests, weaker couplings changed by up to 11% and 6%. All of those were at the Γ point. For five more centres in smaller cells of InGaZnO₄, In₂O₃ and ZnO, three of them at a mean-value point, the higher cutoff and finer grids changed none by over 4%. In narrower gaps the spin reaches further, and the errors are larger: for Se⁺ in Si, in PBEsol, 512 sites on a mesh changed the nearest Si's coupling by about 20%, and a weaker one by over a factor of two. Each PAW file was tested on a few small radicals or free ions, against all-electron X2C in PySCF in the same functional, with the coupling's operator by our own code. Each isotope below has VASP's error in a for the worst test with s-like spin, and for the worst with pure p or d spin, whose a comes from polarisation alone, where there was such a test. Those errors are percentages of the all-electron HSE06 value, and a positive one lies on the side away from zero. With p or d spin, much of r²SCAN's and PBEsol's difference from HSE06 in a is this error in the core's treatment, so b and the atoms' spins compare the functionals more fairly. The field gradients weren't tested in that way. Quadrupole couplings of B, Zn, Ga, Ge and In may be somewhat off. Searching 61 defects again, with three times the random moves, found a lower state at 7 of their 183 stable charges (4%).", "definitions": "Couplings are for H = S·A·I, with the state's whole spin S, and include the sign of the isotope's magnetic moment. The isotropic part a is the contact term. The axial part b is half of the dipolar principal value of largest size, so an axial tensor has a + 2b along its axis and a − b across it. At g = 2, 28.0 MHz splits a line by 1 mT. Vzz is the electric field gradient's principal value of largest size, and η is |Vxx − Vyy|/|Vzz|. In the methods other than HSE06, b and Vzz are from the principal values whose axes lie nearest to HSE06's. An atom's spin is the net spin, in electrons, of all the space that is nearer to it than to any other atom, so a vacancy's is shared among its neighbours. The parts by angular momentum are those within its PAW sphere, which misses much of a diffuse orbital and can take in some of a neighbour's. Places are in Å from the defect's middle. They and the axes are in the Cartesian frame of the primitive cell below. A small v is a vacancy.", "notes": ["In the search this charge was never the lowest, at any Fermi level in the gap, so it would be seen only out of equilibrium, as after light or irradiation.", "Spin lies in the d shell of Hf. Except in high-spin d⁵ and octahedral d³, the missing orbital term can change its couplings by up to a factor of three, or even their sign."], "structure_in_HSE06": {"in_words": "One S lies 0.78 Å from a 3-fold site of O, with 4 Hf at 2.37 to 3.03 Å and 7 O at 2.72 to 3.03 Å. A 3-fold site of O is empty, 2.31 Å from the S.", "atoms_as_element_x_y_z_spin": ["S -0.40 1.07 -0.20 0.04", "Hf 1.79 0.19 -0.47 0.41", "Hf -1.28 -2.13 -0.07 -0.03", "Hf 1.15 -1.70 2.09 0.01", "Hf -1.46 3.20 0.02 0.02", "O -0.57 -2.74 1.81 0.00", "Hf -0.89 0.82 -2.68 0.01", "O 2.80 -0.64 1.20 0.05", "O -2.45 2.03 -1.71 0.00", "O 0.86 -0.24 -2.36 0.02", "O -0.74 2.63 2.04 0.00", "O -0.01 -0.16 2.78 0.01", "O -2.03 -0.76 -1.54 0.00", "O -0.15 -3.66 -0.78 0.00", "O -2.44 -0.60 1.13 0.00", "O -2.99 1.98 0.94 0.00"]}, "spin_on_all_atoms_by_element": {"HSE06": {"Hf": 0.68, "O": 0.28, "S": 0.04}, "DD-PBE0": {"Hf": 0.68, "O": 0.29, "S": 0.04}, "r²SCAN": {"Hf": 0.68, "O": 0.29, "S": 0.04}, "PBEsol": {"Hf": 0.66, "O": 0.3, "S": 0.04}}, "isotopes": {"³³S": {"I": "3/2", "γ/2π_MHz/T": 3.272, "Q_barn": -0.0678, "natural_abundance_percent": 0.76, "tests_on_radicals": {"with s-like spin": {"all_electron_a_in_HSE06_MHz": 230, "VASP's_error_percent": {"HSE06": 1, "r²SCAN": -3, "PBEsol": 3}}, "with pure p spin": {"all_electron_a_in_HSE06_MHz": 34.3, "VASP's_error_percent": {"HSE06": -1, "r²SCAN": -18, "PBEsol": 18}}, "VASP's_error_in_b_in_HSE06_percent": 0}}, "¹⁷⁷Hf": {"I": "7/2", "γ/2π_MHz/T": 1.728, "Q_barn": 3.37, "natural_abundance_percent": 18.6, "tests_on_radicals": {"with pure d spin": "none", "with s-like spin": {"all_electron_a_in_HSE06_MHz": 511, "VASP's_error_percent": {"HSE06": 10, "r²SCAN": 10, "PBEsol": 12}}, "VASP's_error_in_b_in_HSE06_percent": -7}}, "¹⁷O": {"I": "5/2", "γ/2π_MHz/T": -5.774, "Q_barn": -0.0256, "natural_abundance_percent": 0.038, "tests_on_radicals": {"with s-like spin": {"all_electron_a_in_HSE06_MHz": -275, "VASP's_error_percent": {"HSE06": 3, "r²SCAN": 15, "PBEsol": 6}}, "with pure p spin": {"all_electron_a_in_HSE06_MHz": -58.8, "VASP's_error_percent": {"HSE06": 5, "r²SCAN": 69, "PBEsol": 19}}, "VASP's_error_in_b_in_HSE06_percent": 2}}}, "about_the_shells": "No symmetry was imposed on the runs. The approximate point group has those of the crystal's operations that keep the nearby atoms within 0.07 Å (0.2 Å in a flexible network, if its bonds match), and the main spins and their couplings within 15%, in HSE06 or on a mesh if one was run. Spins and tensors are averaged over it, since the supercell and its k-point often have less symmetry than the defect. Where they split like nuclei by more than that, the group found is too low. A shell is the nuclei of one element that lie about as far from the defect's middle and whose principal values match within about 5% of the largest, by symmetry or by chance. Its values are their mean, and its place, neighbours and axis are those of one of them. Only the defect's own atoms, those with the most spin and the most strongly coupled are given, and none that lies nearly as close to the defect's image in the next cell. The values are for one frozen structure, whose spin can be gathered on fewer atoms than ESR finds. A real centre that hops or tunnels between like distortions shows their average, and one on another of the host's sites may differ.", "approximate_point_group": "C1", "shells": [{"nucleus": "³³S", "count": 1, "role": "the defect's own", "place_Å": "-0.40 1.07 -0.20", "from_the_nearest_atom_with_the_most_spin_Å": 2.37, "neighbours": "4 Hf at 2.37 to 3.03 Å and 1 O at 2.72 Å", "spin_on_each_atom": {"HSE06": 0.036, "DD-PBE0": 0.036, "r²SCAN": 0.037, "PBEsol": 0.039}, "spin_in_its_sphere_in_HSE06": {"s": -0.001, "p": -0.003, "d": 0.009}, "isotropic_a_MHz": {"HSE06": -3.18, "DD-PBE0": -2.96, "r²SCAN": -1.15, "PBEsol": -1.59}, "axial_b_MHz": {"HSE06": 0.68, "DD-PBE0": 0.7, "r²SCAN": 0.65, "PBEsol": 1.03}, "principal_values_in_HSE06_MHz": [-4.21, -3.5, -1.83], "axis_of_b_in_HSE06": "0.09 0.86 -0.50", "quadrupole_coupling_eQVzz/h_MHz": {"HSE06": -6.06, "DD-PBE0": -6.08, "r²SCAN": -5.94, "PBEsol": -6.31}, "η_in_HSE06": 0.88}, {"nucleus": "¹⁷⁷Hf", "count": 1, "place_Å": "-1.28 -2.13 -0.07", "from_the_nearest_atom_with_the_most_spin_Å": 3.87, "neighbours": "6 O at 2.03 to 2.30 Å and 1 S at 3.32 Å", "spin_on_each_atom": {"HSE06": -0.026, "DD-PBE0": -0.024, "r²SCAN": -0.021, "PBEsol": -0.003}, "spin_in_its_sphere_in_HSE06": {"s": -0.001, "p": -0.001, "d": -0.015}, "isotropic_a_MHz": {"HSE06": -28.5, "DD-PBE0": -26.6, "r²SCAN": -26.7, "PBEsol": -12.3}, "axial_b_MHz": {"HSE06": -1.12, "DD-PBE0": -1.07, "r²SCAN": -1.01, "PBEsol": -0.58}, "principal_values_in_HSE06_MHz": [-30.7, -27.6, -27.1], "axis_of_b_in_HSE06": "0.85 0.51 -0.13"}, {"nucleus": "¹⁷⁷Hf", "count": 1, "place_Å": "-1.46 3.20 0.02", "from_the_nearest_atom_with_the_most_spin_Å": 4.46, "neighbours": "6 O at 2.04 to 2.31 Å and 1 S at 2.40 Å", "spin_on_each_atom": {"HSE06": 0.016, "DD-PBE0": 0.016, "r²SCAN": 0.018, "PBEsol": 0.019}, "spin_in_its_sphere_in_HSE06": {"s": 0.001, "p": 0.001, "d": 0.01}, "isotropic_a_MHz": {"HSE06": 23.8, "DD-PBE0": 24.2, "r²SCAN": 24.5, "PBEsol": 25.9}, "axial_b_MHz": {"HSE06": 1.31, "DD-PBE0": 1.34, "r²SCAN": 1.36, "PBEsol": 1.56}, "principal_values_in_HSE06_MHz": [26.5, 22.9, 22.2], "axis_of_b_in_HSE06": "0.62 -0.60 -0.50"}, {"nucleus": "¹⁷⁷Hf", "count": 1, "place_Å": "3.74 -2.16 -0.07", "from_the_nearest_atom_with_the_most_spin_Å": 3.09, "neighbours": "7 O at 2.07 to 2.26 Å", "spin_on_each_atom": {"HSE06": 0.175, "DD-PBE0": 0.174, "r²SCAN": 0.171, "PBEsol": 0.154}, "spin_in_its_sphere_in_HSE06": {"s": 0.001, "p": 0.003, "d": 0.141}, "isotropic_a_MHz": {"HSE06": -16.5, "DD-PBE0": -15.6, "r²SCAN": -21.3}, "axial_b_MHz": {"HSE06": 6.49, "DD-PBE0": 6.6, "r²SCAN": 5.93, "PBEsol": 5.98}, "principal_values_in_HSE06_MHz": [-25.4, -20.7, -3.57], "axis_of_b_in_HSE06": "0.97 -0.22 0.08"}, {"nucleus": "¹⁷⁷Hf", "count": 1, "role": "the one with the most spin in HSE06", "place_Å": "1.79 0.19 -0.47", "neighbours": "5 O at 2.12 to 2.37 Å and 1 S at 2.37 Å", "spin_on_each_atom": {"HSE06": 0.411, "DD-PBE0": 0.403, "r²SCAN": 0.382, "PBEsol": 0.326}, "spin_in_its_sphere_in_HSE06": {"s": 0.003, "p": 0.004, "d": 0.316}, "isotropic_a_MHz": {"HSE06": 12.1, "DD-PBE0": 12.3, "r²SCAN": 19.8}, "axial_b_MHz": {"HSE06": -7.59, "DD-PBE0": -7.69, "r²SCAN": -5.83, "PBEsol": -6.75}, "principal_values_in_HSE06_MHz": [23.4, 15.9, -3.13], "axis_of_b_in_HSE06": "0.80 0.15 0.58"}, {"nucleus": "¹⁷⁷Hf", "count": 1, "place_Å": "4.23 0.89 -2.70", "from_the_nearest_atom_with_the_most_spin_Å": 3.38, "neighbours": "7 O at 2.05 to 2.24 Å", "spin_on_each_atom": {"HSE06": 0.015, "DD-PBE0": 0.016, "r²SCAN": 0.017, "PBEsol": 0.02}, "spin_in_its_sphere_in_HSE06": {"s": 0.001, "d": 0.015}, "isotropic_a_MHz": {"HSE06": 14.8, "DD-PBE0": 15.0, "r²SCAN": 13.2, "PBEsol": 15.2}, "axial_b_MHz": {"HSE06": 0.5, "DD-PBE0": 0.52, "r²SCAN": 0.48, "PBEsol": 0.58}, "principal_values_in_HSE06_MHz": [15.8, 14.8, 13.9]}, {"nucleus": "¹⁷O", "count": 1, "place_Å": "3.35 -0.72 -1.60", "from_the_nearest_atom_with_the_most_spin_Å": 2.14, "neighbours": "4 Hf at 2.14 to 2.26 Å", "spin_on_each_atom": {"HSE06": 0.074, "DD-PBE0": 0.074, "r²SCAN": 0.072, "PBEsol": 0.067}, "spin_in_its_sphere_in_HSE06": {"p": 0.017}, "isotropic_a_MHz": {"HSE06": -2.37, "DD-PBE0": -2.32, "r²SCAN": -7.86, "PBEsol": -0.22}, "core's_part_of_a_in_HSE06_MHz": 3.37, "axial_b_MHz": {"HSE06": -6.22, "DD-PBE0": -6.21, "r²SCAN": -6.14, "PBEsol": -5.5}, "principal_values_in_HSE06_MHz": [-14.8, 4.76, 2.94], "axis_of_b_in_HSE06": "0.58 0.66 -0.47", "quadrupole_coupling_eQVzz/h_MHz": {"HSE06": 0.28, "DD-PBE0": 0.27, "r²SCAN": 0.23, "PBEsol": 0.23}, "η_in_HSE06": 0.94}, {"nucleus": "¹⁷⁷Hf", "count": 1, "place_Å": "3.36 0.89 2.56", "from_the_nearest_atom_with_the_most_spin_Å": 3.49, "neighbours": "7 O at 2.05 to 2.24 Å", "spin_on_each_atom": {"HSE06": 0.011, "DD-PBE0": 0.011, "r²SCAN": 0.013, "PBEsol": 0.017}, "spin_in_its_sphere_in_HSE06": {"d": 0.011}, "isotropic_a_MHz": {"HSE06": 12.3, "DD-PBE0": 12.3, "r²SCAN": 10.9, "PBEsol": 11.2}, "axial_b_MHz": {"HSE06": -0.35, "DD-PBE0": -0.35, "r²SCAN": -0.34, "PBEsol": -0.4}, "principal_values_in_HSE06_MHz": [12.7, 12.5, 11.6], "axis_of_b_in_HSE06": "-0.45 0.70 -0.56"}], "agreement_between_methods": {"about": "Each is against HSE06. The overlap is 1 − Σ|s − s′|/Σ(|s| + |s′|) over all atoms, and is 1 where their spins are the same. The counts and the mean are over the shells above that have a principal value of 5 MHz or more in HSE06, and the mean is of the changes' sizes, in the principal value whose axis lies nearest to that of HSE06's largest. DD-PBE0 has nearly HSE06's share of exact exchange in this host, so their agreement is little test.", "DD-PBE0": {"overlap_of_the_atoms'_spins": 0.99, "shells_with_the_same_sign_of_a": "7 of 7", "same_strongest_shell": true, "mean_change_in_the_largest_principal_value_percent": 2}, "r²SCAN": {"overlap_of_the_atoms'_spins": 0.96, "shells_with_the_same_sign_of_a": "7 of 7", "same_strongest_shell": false, "mean_change_in_the_largest_principal_value_percent": 15}, "PBEsol": {"overlap_of_the_atoms'_spins": 0.88, "shells_with_the_same_sign_of_a": "7 of 7", "same_strongest_shell": false, "mean_change_in_the_largest_principal_value_percent": 19}}, "host_crystal": {"space_group": "P2_1/c", "primitive_cell_Å": ["5.1136 0.0000 -0.0068", "0.0000 5.1816 0.0000", "-0.8647 0.0000 5.2237"], "supercell_matrix": [[-1, 2, -1], [1, 2, 1], [2, -1, -1]], "nearest_image_Å": 12.4}, "run_times": ["a rough start in PBEsol or PBEsol+U, an HSE06 relaxation, and the couplings in HSE06 and then in the three other methods, in VASP (143 atoms): 6,172 s on 16 vCPUs (AMD EPYC)."]}